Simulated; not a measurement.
{"material": "ScNi₂ on BAs(110)", "family": "metallic compounds on III–V and II–VI semiconductors", "design": {"semiconductor": "BAs", "face": "(110)", "contact": "ScNi2"}, "name": "ScNi₂ on BAs(110)", "semiconductor": "BAs", "semiconductor_face": "(110)", "contact": "ScNi2", "contact_structure": "relaxed from COD 1522484", "contact_space_group": "Fd-3m", "spin": "none, so any magnetic order is left out", "terminating_element": null, "segregated_element": null, "method": "Periodic cells of alternating semiconductor and contact, each with two interfaces and its own orientation of the contact, which takes the strain. The learned potential PET-MAD chose each cell's endings and arrangement. Our DFT code then relaxed all but the semiconductor's middle in r²SCAN (PAW, 480 eV). A barrier joins r²SCAN's Fermi level to the bulk's HSE06 band edges through the electrostatic potential in that middle, with spin–orbit coupling in the valence edge. It and the interface energy are means of the cell's two interfaces. The interface energy is against the bulk semiconductor and the strained contact, whose strain energy is the learned potential's, at the chemical potentials given, which are in the middle of any range that is left free, and against the pure element for any added atoms. That with no reservoir has each cell at the potentials that favour it least, of those that the two crystals allow. A relaxation has settled once its forces are under 0.12 eV/Å and the next step promises under 0.03 eV, or once they are under 0.35 eV/Å and two steps have gained under 0.03 eV.", "check_against_measurements": {"summary": "This method failed its comparison with measurements on such contacts. Against 47 published barriers of cleanly laid contacts on III–V crystals, nearly all pure metals and two on an antimony-covered face, it was 0.30 eV off (root mean square), and 0.19 eV too low on average. The difference between two contacts on one crystal was 0.22 eV off, which is worse than the 0.17 eV of predicting none, though the difference between two semiconductors under one metal did beat that. These compounds, the ordered alloys and interface energies are unchecked. So these values are this method's, and aren't known to be a real contact's.", "properties": {}}, "notes": ["arsenic's chemical potential is against its layers as r²SCAN relaxed them, which lie much further apart than in grey arsenic", "every interface is clean and at 0 K; the search lets the outer 3 to 4 Å of each crystal mix, which for a reactive metal can take up most or all of the contact, as that may be only 11 Å thick", "the search is short and can miss the lowest arrangement, and the barriers have no image lowering or band bending", "the k-mesh is shifted to leave out the zone's centre, so states at a band's very edge aren't sampled; a negative barrier means that the Fermi level lies in the band, and its size is rough", "VASP supplied the band edges' small steps from the k-mesh to the true extrema, and the spin–orbit shift"], "caution": "Some of these results are doubtful; see the notes after them.", "electron_barrier_eV": 1.27, "hole_barrier_eV": 0.49, "hse06_band_gap_eV": 1.76, "interface_energy_J_per_m2": 0.56, "interface_energy_with_no_reservoir_J_per_m2": 0.77, "values_are": "means over the cells", "cells_without_a_result": 0, "barrier_standard_error_eV": 0.11, "barrier_standard_error_is": "from these cells' scatter", "chemical_potentials_against_the_elements_eV": {"B": -0.1, "As": -0.1, "Sc": -0.75, "Ni": -0.38}, "cells": [{"contact_face": "(100)", "contact_strains_percent": [-1.2, -6.8], "area_angstrom2": 64.8, "formula": "As55B50Ni50Sc28", "electron_barrier_eV": 1.16, "hole_barrier_eV": 0.6, "interface_energy_J_per_m2": 0.32, "rough_electron_barriers_at_the_semiconductors_upper_and_lower_faces_from_the_field_in_its_middle_eV": [0.99, 1.32], "k_mesh": [4, 4, 1], "largest_force_eV_per_angstrom": 0.098, "relaxation_settled": true, "thickest_mixed_layer_angstrom": 2.8, "contact_atoms": 78, "contact_atoms_over_3.6_angstrom_from_the_semiconductors": 43, "structure_from_the_learned_potential": {"lattice_angstrom": [[-6.769, 0.0, 0.0], [-3.384, -9.573, 0.0], [-4.391, -4.199, 38.532]], "species": ["Ni", "Ni", "Ni", "Ni", "Ni", "Ni", "Sc", "Sc", "Sc", "As", "Ni", "Ni", "Ni", "Ni", "B", "Ni", "Sc", "Ni", "Sc", "As", "Ni", "As", "As", "Sc", "B", "As", "B", "B", "As", "B", "As", "As", "As", "As", "B", "B", "As", "As", "B", "B", "B", "As", "B", "As", "B", "As", "B", "As", "B", "As", "B", "As", "B", "As", "B", "As", "B", "As", "B", "As", "B", "As", "B", "As", "B", "As", "B", "As", "B", "As", "B", "As", "B", "As", "B", "As", "B", "As", "B", "As", "B", "As", "B", "As", "B", "As", "B", "As", "B", "As", "B", "As", "B", "As", "B", "As", "As", "As", "As", "B", "B", "As", "B", "B", "B", "B", "As", "B", "As", "As", "As", "B", "As", "As", "B", "B", "B", "As", "B", "As", "Sc", "Sc", "As", "As", "Ni", "Ni", "B", "Sc", "Sc", "Ni", "Ni", "Ni", "Ni", "As", "Ni", "Sc", "Sc", "Sc", "Ni", "Ni", "Ni", "Ni", "Ni", "Ni", "Sc", "Sc", "Sc", "Ni", "Ni", "Ni", "Ni", "Ni", "Ni", "Sc", "Sc", "Sc", "Ni", "Ni", "Ni", "Ni", "Ni", "Ni", "Sc", "Sc", "Sc", "Ni", "Ni", "Ni", "Ni", "Ni", "Ni", "Sc", "Sc", "Sc", "Ni", "Ni", "Ni", "Ni", "Ni", "Ni", "Sc", "Sc", "Sc"], "cartesian_positions_angstrom": [[-6.505, -7.998, -14.099], [-1.409, -0.091, -14.076], [-8.189, -6.403, -13.965], [-6.475, -1.674, -13.924], [-3.064, -4.76, -13.874], [-4.739, -3.21, -13.845], [-9.021, -8.83, -13.127], [-5.703, -5.624, -13.039], [-2.166, -2.377, -12.788], [-4.86, -8.092, -12.387], [-3.196, -6.545, -12.316], [-6.598, -9.543, -12.304], [-6.498, -3.302, -12.094], [-4.88, -1.568, -11.988], [-6.804, -1.283, -12.01], [-8.315, -4.924, -11.951], [-3.978, -3.849, -10.874], [-0.909, -0.088, -10.707], [-7.355, -7.704, -10.64], [-6.486, -5.109, -10.456], [-4.912, -6.846, -10.458], [-3.22, -1.159, -10.315], [-2.756, -6.082, -10.072], [-6.711, -2.243, -9.791], [-0.122, 0.008, -8.614], [-5.136, -8.275, -8.575], [-3.408, -0.033, -8.492], [-3.245, -4.835, -8.421], [-8.538, -8.485, -8.432], [-6.744, -4.67, -8.395], [-1.712, -3.514, -8.361], [-4.958, -3.623, -8.322], [-6.791, -1.183, -6.83], [-6.783, -6.009, -6.817], [-5.084, -7.164, -6.787], [-8.459, -7.233, -6.769], [-3.361, -1.163, -6.752], [-3.364, -6.03, -6.756], [-5.032, -2.351, -6.723], [-1.701, -2.374, -6.682], [-6.776, -4.796, -5.101], [-8.45, -8.373, -5.063], [-3.385, -4.789, -5.08], [-5.073, -8.361, -5.091], [-3.377, 0.02, -5.067], [-5.081, -3.588, -5.063], [-6.761, 0.016, -5.096], [-1.693, -3.595, -5.047], [-5.077, -2.393, -3.384], [-6.769, -5.983, -3.384], [-1.692, -2.393, -3.384], [-3.384, -5.983, -3.384], [-5.077, -7.18, -3.384], [-3.384, -1.197, -3.384], [-8.461, -7.18, -3.384], [-6.769, -1.197, -3.384], [-3.384, 0.0, -1.692], [-5.077, -3.59, -1.692], [-6.769, 0.0, -1.692], [-1.692, -3.59, -1.692], [-3.384, -4.786, -1.692], [-5.077, -8.376, -1.692], [-6.769, -4.786, -1.692], [-8.461, -8.376, -1.692], [-5.077, -7.18, 0.0], [-3.384, -1.197, 0.0], [-8.461, -7.18, 0.0], [-6.769, -1.197, 0.0], [-1.692, -2.393, 0.0], [-3.384, -5.983, 0.0], [-5.077, -2.393, 0.0], [-6.769, -5.983, 0.0], [-3.384, -4.786, 1.692], [-5.077, -8.376, 1.692], [-6.769, -4.786, 1.692], [-8.461, -8.376, 1.692], [-6.769, 0.0, 1.692], [-1.692, -3.59, 1.692], [-3.384, 0.0, 1.692], [-5.077, -3.59, 1.692], [-1.692, -2.393, 3.384], [-3.384, -5.983, 3.384], [-5.077, -2.393, 3.384], [-6.769, -5.983, 3.384], [-8.461, -7.18, 3.384], [-6.769, -1.197, 3.384], [-5.077, -7.18, 3.384], [-3.384, -1.197, 3.384], [-6.769, -0.004, 5.064], [-1.693, -3.593, 5.075], [-3.388, -0.001, 5.067], [-5.079, -3.595, 5.081], [-6.772, -4.786, 5.072], [-8.465, -8.374, 5.086], [-3.386, -4.784, 5.083], [-5.076, -8.376, 5.075], [-3.389, -1.209, 6.743], [-6.768, -1.198, 6.746], [-6.774, -5.978, 6.758], [-5.088, -7.16, 6.759], [-1.699, -2.396, 6.762], [-3.387, -5.984, 6.779], [-5.075, -2.399, 6.776], [-8.458, -7.167, 6.786], [-3.394, -9.519, 8.374], [-6.78, -9.551, 8.382], [-5.093, -8.382, 8.416], [-6.763, -4.815, 8.455], [-1.67, -3.608, 8.479], [-8.446, -8.36, 8.488], [-5.111, -3.614, 8.489], [-3.4, -4.797, 8.501], [-3.404, -1.136, 10.057], [-6.808, -1.08, 10.062], [-1.646, -2.325, 10.092], [-5.162, -2.296, 10.094], [-5.148, -7.284, 10.152], [-3.39, -6.157, 10.183], [-8.352, -7.19, 10.224], [-6.729, -5.915, 10.226], [-3.253, -3.642, 11.054], [-9.726, -8.617, 11.864], [-5.673, -8.498, 11.999], [-5.613, -2.85, 12.149], [-3.987, -0.504, 12.187], [-7.749, -7.263, 12.2], [-2.628, -5.988, 12.359], [-5.068, -5.583, 12.444], [-1.469, -1.684, 12.508], [-2.482, -4.384, 13.597], [-3.906, -2.566, 13.692], [-5.796, -1.006, 13.786], [-4.23, -9.099, 13.956], [-7.446, -5.796, 14.002], [-5.795, -7.394, 14.023], [-3.21, -6.769, 14.634], [-3.403, -0.141, 14.631], [-6.567, -3.391, 14.655], [-2.328, -2.671, 15.482], [-4.064, -4.222, 15.542], [-0.674, -1.101, 15.634], [-9.198, -9.05, 15.676], [-5.748, -5.793, 15.748], [-7.534, -7.371, 15.783], [-4.89, -1.853, 16.486], [-4.964, -8.239, 16.552], [-8.37, -4.99, 16.536], [-5.739, -4.177, 17.427], [-2.418, -1.083, 17.36], [-9.21, -7.45, 17.469], [-7.483, -2.661, 17.411], [-7.485, -9.038, 17.434], [-4.059, -5.791, 17.418], [-6.628, -0.268, 18.289], [-6.642, -6.611, 18.309], [-3.25, -3.43, 18.311], [-7.466, -4.243, 19.21], [-4.086, -1.06, 19.21], [-4.122, -7.406, 19.206], [-5.804, -2.618, 19.23], [-5.774, -9.045, 19.18], [-2.4, -5.831, 19.224], [-1.557, -1.841, 20.093], [-8.331, -8.228, 20.091], [-4.938, -5.034, 20.101], [-2.394, -4.229, 20.99], [-5.774, -1.015, 21.016], [-5.812, -7.452, 20.975], [-4.109, -2.649, 21.0], [-4.082, -9.0, 20.979], [-7.479, -5.836, 21.012], [-3.239, -0.223, 21.88], [-3.251, -6.651, 21.893], [-6.642, -3.448, 21.893], [-4.053, -4.273, 22.785], [-0.741, -0.988, 22.757], [-7.475, -7.425, 22.823], [-2.422, -2.618, 22.752], [-9.183, -8.986, 22.848], [-5.745, -5.881, 22.755], [-4.943, -1.794, 23.601], [-5.003, -8.216, 23.742], [-8.3, -5.098, 23.688]]}, "structure_relaxed_in_r2scan": {"lattice_angstrom": [[-6.769, 0.0, 0.0], [-3.384, -9.573, 0.0], [-4.392, -4.2, 38.597]], "species": ["Ni", "Ni", "Ni", "Ni", "Ni", "Ni", "Sc", "Sc", "Sc", "As", "Ni", "Ni", "Ni", "Ni", "B", "Ni", "Sc", "Ni", "Sc", "As", "Ni", "As", "As", "Sc", "B", "As", "B", "B", "As", "B", "As", "As", "As", "As", "B", "B", "As", "As", "B", "B", "B", "As", "B", "As", "B", "As", "B", "As", "B", "As", "B", "As", "B", "As", "B", "As", "B", "As", "B", "As", "B", "As", "B", "As", "B", "As", "B", "As", "B", "As", "B", "As", "B", "As", "B", "As", "B", "As", "B", "As", "B", "As", "B", "As", "B", "As", "B", "As", "B", "As", "B", "As", "B", "As", "B", "As", "As", "As", "As", "B", "B", "As", "B", "B", "B", "B", "As", "B", "As", "As", "As", "B", "As", "As", "B", "B", "B", "As", "B", "As", "Sc", "Sc", "As", "As", "Ni", "Ni", "B", "Sc", "Sc", "Ni", "Ni", "Ni", "Ni", "As", "Ni", "Sc", "Sc", "Sc", "Ni", "Ni", "Ni", "Ni", "Ni", "Ni", "Sc", "Sc", "Sc", "Ni", "Ni", "Ni", "Ni", "Ni", "Ni", "Sc", "Sc", "Sc", "Ni", "Ni", "Ni", "Ni", "Ni", "Ni", "Sc", "Sc", "Sc", "Ni", "Ni", "Ni", "Ni", "Ni", "Ni", "Sc", "Sc", "Sc", "Ni", "Ni", "Ni", "Ni", "Ni", "Ni", "Sc", "Sc", "Sc"], "cartesian_positions_angstrom": [[-6.49, -7.986, -14.137], [-1.413, -0.074, -14.115], [-8.198, -6.398, -13.991], [-6.47, -1.677, -13.968], [-3.078, -4.765, -13.9], [-4.729, -3.207, -13.894], [-9.03, -8.839, -13.143], [-5.698, -5.631, -13.058], [-2.152, -2.325, -12.801], [-4.861, -8.095, -12.399], [-3.214, -6.526, -12.329], [-6.62, -9.525, -12.33], [-6.506, -3.318, -12.143], [-4.856, -1.574, -11.994], [-6.767, -1.314, -12.054], [-8.314, -4.905, -11.982], [-3.986, -3.85, -10.889], [-0.919, -0.125, -10.779], [-7.408, -7.677, -10.64], [-6.475, -5.116, -10.488], [-4.911, -6.889, -10.433], [-3.19, -1.117, -10.328], [-2.756, -6.066, -10.083], [-6.772, -2.29, -9.84], [-0.131, -0.022, -8.639], [-5.122, -8.3, -8.54], [-3.402, -0.027, -8.485], [-3.264, -4.834, -8.426], [-8.544, -8.494, -8.429], [-6.736, -4.66, -8.417], [-1.717, -3.525, -8.344], [-4.967, -3.58, -8.338], [-6.79, -1.191, -6.825], [-6.779, -5.993, -6.817], [-5.09, -7.169, -6.788], [-8.459, -7.228, -6.775], [-3.358, -1.174, -6.753], [-3.37, -6.027, -6.762], [-5.034, -2.356, -6.707], [-1.696, -2.381, -6.671], [-6.774, -4.792, -5.094], [-8.454, -8.373, -5.069], [-3.383, -4.792, -5.077], [-5.075, -8.364, -5.09], [-3.378, 0.018, -5.07], [-5.078, -3.588, -5.061], [-6.764, 0.013, -5.098], [-1.693, -3.598, -5.041], [-5.077, -2.393, -3.384], [-6.769, -5.983, -3.384], [-1.692, -2.393, -3.384], [-3.384, -5.983, -3.384], [-5.077, -7.18, -3.384], [-3.384, -1.197, -3.384], [-8.461, -7.18, -3.384], [-6.769, -1.197, -3.384], [-3.384, 0.0, -1.692], [-5.077, -3.59, -1.692], [-6.769, 0.0, -1.692], [-1.692, -3.59, -1.692], [-3.384, -4.786, -1.692], [-5.077, -8.376, -1.692], [-6.769, -4.786, -1.692], [-8.461, -8.376, -1.692], [-5.077, -7.18, 0.0], [-3.384, -1.197, 0.0], [-8.461, -7.18, 0.0], [-6.769, -1.197, 0.0], [-1.692, -2.393, 0.0], [-3.384, -5.983, 0.0], [-5.077, -2.393, 0.0], [-6.769, -5.983, 0.0], [-3.384, -4.786, 1.692], [-5.077, -8.376, 1.692], [-6.769, -4.786, 1.692], [-8.461, -8.376, 1.692], [-6.769, 0.0, 1.692], [-1.692, -3.59, 1.692], [-3.384, 0.0, 1.692], [-5.077, -3.59, 1.692], [-1.692, -2.393, 3.384], [-3.384, -5.983, 3.384], [-5.077, -2.393, 3.384], [-6.769, -5.983, 3.384], [-8.461, -7.18, 3.384], [-6.769, -1.197, 3.384], [-5.077, -7.18, 3.384], [-3.384, -1.197, 3.384], [-6.769, -0.003, 5.061], [-1.692, -3.594, 5.073], [-3.385, 0.002, 5.064], [-5.078, -3.594, 5.074], [-6.77, -4.787, 5.069], [-8.464, -8.374, 5.078], [-3.385, -4.785, 5.074], [-5.075, -8.375, 5.074], [-3.386, -1.207, 6.738], [-6.768, -1.199, 6.742], [-6.773, -5.979, 6.756], [-5.084, -7.164, 6.763], [-1.695, -2.401, 6.762], [-3.384, -5.978, 6.769], [-5.077, -2.397, 6.764], [-8.458, -7.168, 6.772], [-3.385, -9.532, 8.368], [-6.782, -9.555, 8.376], [-5.085, -8.389, 8.428], [-6.76, -4.813, 8.447], [-1.663, -3.596, 8.483], [-8.445, -8.358, 8.468], [-5.112, -3.605, 8.471], [-3.398, -4.781, 8.462], [-3.414, -1.158, 10.041], [-6.79, -1.066, 10.072], [-1.65, -2.311, 10.1], [-5.162, -2.314, 10.09], [-5.123, -7.262, 10.141], [-3.375, -6.112, 10.154], [-8.363, -7.192, 10.202], [-6.72, -5.93, 10.199], [-3.21, -3.628, 11.171], [-9.711, -8.57, 11.944], [-5.657, -8.519, 12.046], [-5.619, -2.895, 12.158], [-3.975, -0.51, 12.16], [-7.718, -7.248, 12.177], [-2.599, -5.998, 12.477], [-5.048, -5.643, 12.438], [-1.445, -1.68, 12.554], [-2.439, -4.349, 13.625], [-3.913, -2.552, 13.71], [-5.796, -1.025, 13.781], [-4.227, -9.063, 14.008], [-7.472, -5.821, 14.004], [-5.833, -7.412, 14.041], [-3.231, -6.738, 14.693], [-3.429, -0.148, 14.663], [-6.553, -3.41, 14.675], [-2.333, -2.657, 15.49], [-4.065, -4.195, 15.586], [-0.675, -1.107, 15.643], [-9.189, -9.066, 15.672], [-5.755, -5.793, 15.768], [-7.527, -7.362, 15.825], [-4.899, -1.862, 16.528], [-4.968, -8.248, 16.569], [-8.359, -4.981, 16.562], [-5.748, -4.187, 17.453], [-2.424, -1.09, 17.37], [-9.219, -7.463, 17.481], [-7.49, -2.662, 17.431], [-7.491, -9.034, 17.451], [-4.052, -5.784, 17.418], [-6.63, -0.278, 18.32], [-6.641, -6.608, 18.344], [-3.251, -3.426, 18.366], [-7.476, -4.238, 19.237], [-4.087, -1.061, 19.234], [-4.131, -7.402, 19.214], [-5.805, -2.626, 19.26], [-5.77, -9.054, 19.194], [-2.407, -5.836, 19.241], [-1.549, -1.841, 20.137], [-8.331, -8.235, 20.108], [-4.943, -5.029, 20.144], [-2.398, -4.239, 21.025], [-5.779, -1.02, 21.046], [-5.81, -7.447, 20.994], [-4.108, -2.646, 21.035], [-4.084, -9.001, 20.991], [-7.488, -5.848, 21.033], [-3.237, -0.222, 21.909], [-3.26, -6.667, 21.92], [-6.648, -3.451, 21.947], [-4.055, -4.28, 22.815], [-0.749, -0.98, 22.785], [-7.477, -7.444, 22.846], [-2.417, -2.625, 22.795], [-9.193, -8.989, 22.879], [-5.764, -5.877, 22.784], [-4.939, -1.796, 23.637], [-5.013, -8.211, 23.782], [-8.31, -5.116, 23.725]]}}, {"contact_face": "(110)", "contact_strains_percent": [-1.2, -1.2], "area_angstrom2": 64.8, "formula": "As48B46Ni45Sc23", "electron_barrier_eV": 1.38, "hole_barrier_eV": 0.38, "interface_energy_J_per_m2": 0.81, "depth_of_the_deepest_atom_whose_bonding_differs_from_the_bulks_angstrom": 3.5, "k_mesh": [4, 4, 1], "largest_force_eV_per_angstrom": 0.062, "relaxation_settled": true, "thickest_mixed_layer_angstrom": 0.8, "contact_atoms": 68, "contact_atoms_over_3.6_angstrom_from_the_semiconductors": 40, "structure_from_the_learned_potential": {"lattice_angstrom": [[6.769, 4.786, 0.0], [-6.769, 4.786, 0.0], [1.667, 2.269, 33.952]], "species": ["Ni", "Ni", "Ni", "Ni", "Ni", "Ni", "Ni", "Sc", "Sc", "Ni", "Sc", "Sc", "Ni", "Ni", "Ni", "Ni", "B", "Sc", "Sc", "As", "As", "As", "As", "B", "B", "B", "B", "As", "B", "B", "As", "As", "As", "B", "As", "B", "As", "B", "As", "B", "As", "B", "As", "B", "As", "B", "As", "B", "As", "B", "As", "B", "As", "B", "As", "B", "As", "B", "As", "B", "As", "B", "As", "B", "As", "B", "As", "B", "As", "B", "As", "B", "As", "B", "As", "B", "As", "B", "As", "B", "As", "B", "As", "B", "As", "B", "As", "B", "As", "B", "B", "B", "As", "As", "As", "B", "As", "As", "B", "As", "As", "B", "B", "As", "B", "B", "Ni", "B", "As", "As", "As", "As", "Sc", "B", "Ni", "Ni", "Ni", "Ni", "Sc", "Sc", "Ni", "Sc", "Ni", "Ni", "Sc", "Ni", "Ni", "Ni", "Ni", "Ni", "Sc", "Sc", "Ni", "Ni", "Sc", "Sc", "Ni", "Ni", "Ni", "Ni", "Ni", "Ni", "Sc", "Sc", "Ni", "Ni", "Sc", "Sc", "Ni", "Ni", "Ni", "Ni", "Ni", "Ni", "Sc", "Sc", "Ni", "Ni", "Sc", "Sc", "Ni", "Ni"], "cartesian_positions_angstrom": [[0.074, 5.616, -12.51], [-3.381, 3.191, -12.517], [3.415, 3.126, -12.489], [0.096, 0.777, -12.501], [-1.6, 4.364, -11.42], [5.144, 4.362, -11.419], [-1.655, 1.998, -11.395], [0.896, 7.978, -11.352], [0.946, 3.162, -11.31], [-1.64, 6.768, -11.215], [2.793, 5.548, -11.117], [-3.997, 5.473, -11.033], [0.174, 5.536, -10.047], [-0.038, 0.963, -10.053], [-3.411, 3.132, -10.012], [3.201, 3.111, -9.978], [1.658, 4.542, -9.206], [-1.067, 8.5, -8.999], [-1.069, 3.61, -9.006], [1.509, 7.01, -8.876], [4.62, 6.108, -8.678], [-1.885, 6.086, -8.694], [1.722, 1.388, -8.626], [-3.462, 4.673, -8.583], [3.191, 4.544, -8.508], [-1.741, 2.385, -6.778], [1.688, 7.272, -6.784], [-3.39, 3.674, -6.749], [-1.669, 7.174, -6.759], [1.703, 2.335, -6.744], [3.38, 3.563, -6.732], [0.06, 3.557, -6.72], [0.015, 8.445, -6.667], [-3.378, 4.803, -5.044], [1.704, 5.981, -5.139], [-0.018, 0.027, -5.015], [-1.683, 5.966, -5.089], [0.009, 4.778, -5.074], [-1.712, 1.196, -5.089], [3.382, 4.785, -5.069], [-5.071, 5.961, -5.058], [-1.692, 7.18, -3.384], [-3.384, 3.59, -3.384], [1.692, 2.393, -3.384], [0.0, 8.376, -3.384], [1.692, 7.18, -3.384], [0.0, 3.59, -3.384], [-1.692, 2.393, -3.384], [3.384, 3.59, -3.384], [-6.769, 4.786, -1.692], [-1.692, 5.983, -1.692], [3.384, 4.786, -1.692], [-5.077, 5.983, -1.692], [-3.384, 4.786, -1.692], [1.692, 5.983, -1.692], [0.0, 4.786, -1.692], [-1.692, 1.197, -1.692], [1.692, 2.393, 0.0], [0.0, 8.376, 0.0], [-1.692, 2.393, 0.0], [3.384, 3.59, 0.0], [-1.692, 7.18, 0.0], [-3.384, 3.59, 0.0], [1.692, 7.18, 0.0], [0.0, 3.59, 0.0], [3.384, 4.786, 1.692], [-5.077, 5.983, 1.692], [0.0, 4.786, 1.692], [-1.692, 1.197, 1.692], [-6.769, 4.786, 1.692], [-1.692, 5.983, 1.692], [-3.384, 4.786, 1.692], [1.692, 5.983, 1.692], [-1.692, 2.393, 3.384], [3.384, 3.59, 3.384], [1.692, 7.18, 3.384], [0.0, 3.59, 3.384], [1.692, 2.393, 3.384], [0.0, 8.376, 3.384], [-1.692, 7.18, 3.384], [-3.384, 3.59, 3.384], [0.004, 4.782, 5.082], [-1.7, 1.19, 5.064], [-3.384, 4.793, 5.083], [1.687, 5.986, 5.047], [3.376, 4.775, 5.086], [-5.08, 5.984, 5.09], [-0.003, 0.007, 5.091], [-1.683, 5.985, 5.078], [1.667, 7.215, 6.682], [-1.699, 2.388, 6.73], [-1.673, 7.207, 6.751], [-0.007, 3.549, 6.769], [-3.383, 3.582, 6.764], [3.378, 3.552, 6.782], [1.688, 2.363, 6.809], [0.002, 8.412, 6.817], [1.701, 5.996, 8.276], [3.369, 4.835, 8.368], [-1.713, 1.209, 8.405], [-1.66, 6.01, 8.428], [-0.004, 4.722, 8.429], [-3.407, 4.81, 8.437], [1.692, 1.242, 8.58], [-0.006, 0.027, 8.572], [-1.922, 2.204, 10.167], [-3.446, 6.638, 10.25], [-1.501, 6.913, 10.306], [-3.316, 4.0, 10.354], [3.21, 4.276, 10.376], [-0.195, 8.582, 10.473], [-0.342, 3.493, 10.471], [0.711, 5.879, 10.591], [3.379, 6.613, 11.03], [-1.727, 5.353, 11.6], [4.949, 5.469, 11.645], [1.668, 3.144, 11.643], [1.859, 7.806, 11.717], [-2.32, 7.763, 12.566], [-4.338, 5.512, 12.636], [0.04, 9.054, 12.848], [-2.411, 3.056, 12.925], [0.002, 1.86, 12.927], [0.009, 4.26, 12.944], [2.578, 5.375, 12.991], [0.055, 6.63, 13.012], [1.741, 3.03, 14.1], [-1.722, 5.455, 14.105], [5.104, 5.416, 14.131], [1.718, 7.874, 14.15], [0.838, 5.461, 15.335], [0.903, 0.65, 15.258], [-3.375, 6.64, 15.313], [3.407, 6.642, 15.349], [-0.882, 7.866, 15.278], [-0.81, 3.039, 15.341], [3.394, 4.238, 15.356], [-3.357, 4.25, 15.343], [-1.678, 5.461, 16.551], [5.092, 5.44, 16.57], [1.701, 3.046, 16.553], [1.712, 7.842, 16.576], [4.261, 3.053, 17.764], [-2.523, 3.062, 17.762], [0.009, 4.25, 17.77], [0.016, 9.035, 17.779], [2.537, 5.44, 17.784], [-4.24, 5.452, 17.762], [0.014, 6.648, 17.776], [0.008, 1.854, 17.773], [1.695, 3.051, 18.996], [1.707, 7.833, 19.006], [-1.674, 5.454, 18.987], [5.096, 5.449, 19.008], [0.867, 5.441, 20.236], [0.848, 0.646, 20.222], [-3.374, 6.647, 20.194], [3.408, 6.645, 20.242], [-0.874, 7.845, 20.247], [-0.872, 3.06, 20.207], [3.399, 4.241, 20.201], [-3.362, 4.249, 20.199]]}, "structure_relaxed_in_r2scan": {"lattice_angstrom": [[6.769, 4.786, 0.0], [-6.769, 4.786, 0.0], [1.665, 2.264, 33.96]], "species": ["Ni", "Ni", "Ni", "Ni", "Ni", "Ni", "Ni", "Sc", "Sc", "Ni", "Sc", "Sc", "Ni", "Ni", "Ni", "Ni", "B", "Sc", "Sc", "As", "As", "As", "As", "B", "B", "B", "B", "As", "B", "B", "As", "As", "As", "B", "As", "B", "As", "B", "As", "B", "As", "B", "As", "B", "As", "B", "As", "B", "As", "B", "As", "B", "As", "B", "As", "B", "As", "B", "As", "B", "As", "B", "As", "B", "As", "B", "As", "B", "As", "B", "As", "B", "As", "B", "As", "B", "As", "B", "As", "B", "As", "B", "As", "B", "As", "B", "As", "B", "As", "B", "B", "B", "As", "As", "As", "B", "As", "As", "B", "As", "As", "B", "B", "As", "B", "B", "Ni", "B", "As", "As", "As", "As", "Sc", "B", "Ni", "Ni", "Ni", "Ni", "Sc", "Sc", "Ni", "Sc", "Ni", "Ni", "Sc", "Ni", "Ni", "Ni", "Ni", "Ni", "Sc", "Sc", "Ni", "Ni", "Sc", "Sc", "Ni", "Ni", "Ni", "Ni", "Ni", "Ni", "Sc", "Sc", "Ni", "Ni", "Sc", "Sc", "Ni", "Ni", "Ni", "Ni", "Ni", "Ni", "Sc", "Sc", "Ni", "Ni", "Sc", "Sc", "Ni", "Ni"], "cartesian_positions_angstrom": [[0.059, 5.602, -12.54], [-3.357, 3.192, -12.528], [3.417, 3.128, -12.492], [0.093, 0.79, -12.507], [-1.578, 4.356, -11.428], [5.157, 4.367, -11.433], [-1.65, 1.986, -11.399], [0.913, 7.996, -11.358], [0.951, 3.155, -11.295], [-1.634, 6.766, -11.246], [2.792, 5.55, -11.138], [-3.964, 5.468, -10.986], [0.18, 5.524, -10.077], [-0.033, 0.961, -10.041], [-3.413, 3.144, -10.026], [3.197, 3.158, -9.988], [1.654, 4.599, -9.151], [-1.096, 8.499, -9.026], [-1.107, 3.641, -8.997], [1.508, 6.986, -8.897], [4.632, 6.121, -8.668], [-1.888, 6.099, -8.668], [1.719, 1.377, -8.619], [-3.472, 4.677, -8.576], [3.205, 4.53, -8.508], [-1.744, 2.394, -6.778], [1.676, 7.263, -6.787], [-3.406, 3.665, -6.744], [-1.678, 7.176, -6.747], [1.705, 2.323, -6.743], [3.373, 3.549, -6.721], [0.075, 3.56, -6.722], [0.009, 8.44, -6.678], [-3.377, 4.801, -5.043], [1.701, 5.981, -5.132], [-0.02, 0.028, -5.022], [-1.681, 5.967, -5.085], [0.011, 4.781, -5.071], [-1.71, 1.202, -5.088], [3.38, 4.785, -5.068], [-5.073, 5.959, -5.054], [-1.692, 7.18, -3.384], [-3.384, 3.59, -3.384], [1.692, 2.393, -3.384], [0.0, 8.376, -3.384], [1.692, 7.18, -3.384], [0.0, 3.59, -3.384], [-1.692, 2.393, -3.384], [3.384, 3.59, -3.384], [-6.769, 4.786, -1.692], [-1.692, 5.983, -1.692], [3.384, 4.786, -1.692], [-5.077, 5.983, -1.692], [-3.384, 4.786, -1.692], [1.692, 5.983, -1.692], [0.0, 4.786, -1.692], [-1.692, 1.197, -1.692], [1.692, 2.393, 0.0], [0.0, 8.376, 0.0], [-1.692, 2.393, 0.0], [3.384, 3.59, 0.0], [-1.692, 7.18, 0.0], [-3.384, 3.59, 0.0], [1.692, 7.18, 0.0], [0.0, 3.59, 0.0], [3.384, 4.786, 1.692], [-5.077, 5.983, 1.692], [0.0, 4.786, 1.692], [-1.692, 1.197, 1.692], [-6.769, 4.786, 1.692], [-1.692, 5.983, 1.692], [-3.384, 4.786, 1.692], [1.692, 5.983, 1.692], [-1.692, 2.393, 3.384], [3.384, 3.59, 3.384], [1.692, 7.18, 3.384], [0.0, 3.59, 3.384], [1.692, 2.393, 3.384], [0.0, 8.376, 3.384], [-1.692, 7.18, 3.384], [-3.384, 3.59, 3.384], [0.001, 4.783, 5.075], [-1.702, 1.186, 5.06], [-3.385, 4.791, 5.077], [1.683, 5.983, 5.045], [3.375, 4.777, 5.085], [-5.079, 5.98, 5.09], [-0.006, 0.009, 5.089], [-1.686, 5.982, 5.071], [1.659, 7.207, 6.686], [-1.699, 2.388, 6.724], [-1.678, 7.198, 6.743], [-0.003, 3.552, 6.757], [-3.39, 3.574, 6.754], [3.379, 3.558, 6.786], [1.69, 2.368, 6.804], [-0.005, 8.412, 6.811], [1.694, 5.999, 8.303], [3.36, 4.829, 8.389], [-1.725, 1.207, 8.401], [-1.667, 5.993, 8.404], [-0.026, 4.712, 8.422], [-3.413, 4.798, 8.418], [1.69, 1.239, 8.571], [-0.016, 0.023, 8.573], [-1.908, 2.238, 10.153], [-3.486, 6.635, 10.274], [-1.526, 6.909, 10.282], [-3.316, 4.018, 10.35], [3.222, 4.248, 10.403], [-0.203, 8.589, 10.468], [-0.351, 3.554, 10.393], [0.706, 5.909, 10.629], [3.42, 6.623, 11.049], [-1.721, 5.363, 11.602], [4.97, 5.51, 11.642], [1.618, 3.142, 11.633], [1.887, 7.8, 11.71], [-2.289, 7.751, 12.554], [-4.342, 5.53, 12.622], [0.042, 9.045, 12.843], [-2.404, 3.078, 12.972], [0.005, 1.863, 12.949], [0.021, 4.262, 12.977], [2.61, 5.358, 12.99], [0.092, 6.636, 13.049], [1.748, 3.025, 14.106], [-1.711, 5.469, 14.108], [5.111, 5.41, 14.126], [1.733, 7.883, 14.145], [0.835, 5.465, 15.344], [0.921, 0.646, 15.258], [-3.357, 6.65, 15.315], [3.419, 6.647, 15.35], [-0.878, 7.879, 15.291], [-0.776, 3.037, 15.377], [3.402, 4.243, 15.356], [-3.344, 4.26, 15.341], [-1.668, 5.464, 16.551], [5.1, 5.45, 16.561], [1.72, 3.05, 16.556], [1.718, 7.844, 16.558], [4.263, 3.051, 17.774], [-2.532, 3.068, 17.765], [0.019, 4.254, 17.777], [0.021, 9.037, 17.778], [2.553, 5.439, 17.791], [-4.228, 5.459, 17.778], [0.026, 6.651, 17.781], [0.023, 1.854, 17.778], [1.709, 3.049, 19.011], [1.724, 7.833, 19.001], [-1.673, 5.46, 18.994], [5.103, 5.454, 19.01], [0.869, 5.446, 20.242], [0.846, 0.635, 20.232], [-3.364, 6.653, 20.207], [3.421, 6.653, 20.241], [-0.882, 7.842, 20.262], [-0.849, 3.064, 20.198], [3.405, 4.251, 20.21], [-3.36, 4.255, 20.219]]}}], "notes_on_the_results": {"notes": ["in cell 1 the two interfaces together are rich in the semiconductor's anions, as the search could choose among a face's endings and add atoms; a real contact with fewer to draw on could have another barrier", "in 1 of its 2 cells the two crystals have mixed, so the interface isn't abrupt: the barrier there is that of the mixed layer found, and not of the contact's own crystal and face, and the interface energy includes the heat of that reaction, as far as this thin cell and short search let it go", "the search could add or remove atoms at the chemical potentials given, as if from a reservoir, and the interface energy includes what that gained; had the two crystals been their only source, with pure elements left over, the same cells would give 0.77 J/m², or less if those elements reacted in turn"]}, "run_times": ["structure search with the learned potential PET-MAD, 2 runs (162 to 183 atoms): 709 to 1,202 s each on 16 vCPUs (AMD EPYC).", "r²SCAN relaxation in our DFT code, 2 runs (162 to 183 atoms): 137 to 386 s each on 16 vCPUs (AMD EPYC, Intel Xeon).", "r²SCAN single point in our DFT code (183 atoms): 696 s on 60 vCPUs (AMD EPYC).", "r²SCAN single point in our DFT code (162 atoms): 306 s on 16 vCPUs (AMD EPYC)."]}